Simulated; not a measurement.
{"formula": "CsZr6CI14", "space_group": "Cmce", "property": "effective masses", "method": {"name": "r²SCAN+rVV10 without spin–orbit coupling or phonons, as the bare bands' conductivity masses, averaged over each edge's carriers at 300 K", "program": "The DFT code and BoltzTraP2 26.3.1", "known_error": "Our tests don't cover masses that fail their checks, or that are from a gap under 0.1 eV."}, "notes": ["The remaining notes are on the crystal's structure and ground state.", "r²SCAN+rVV10 can choose the wrong magnetic order, or give one to a crystal that really has none."], "caution": "Some of these results are doubtful; see the notes after them.", "values": {"electron_mass_mₑ": null, "hole_mass_mₑ": null}, "structure": {"cell": {"a": 15.875, "b": 14.347, "c": 12.973}, "sites": [["Cs", "4a", 0, 0, 0], ["Zr", "8f", 0, 0.131, 0.4032], ["Zr", "16g", 0.1046, 0.0636, 0.6067], ["C", "4b", 0.5, 0, 0], ["I", "8d", 0.2477, 0, 0], ["I", "8e", 0.25, 0.3483, 0.25], ["I", "8f", 0, 0.158, 0.7604], ["I", "16g", 0.1251, 0.0895, 0.2501], ["I", "16g", 0.1255, 0.2427, 0.5055]], "relaxed_in": "r²SCAN+rVV10", "starting_structure": "a calculated one from the Materials Project"}, "ground_state": {"method": "r²SCAN+rVV10", "program": "dft", "energy_above_hull_meV_per_atom": 0, "magnetic_order": "ferromagnetic", "kind_of_order_is_decided_in_this_method": false}, "notes_on_the_results": {"notes": ["Carrier masses, by BoltzTraP2 on the DFT code's bands in r²SCAN+rVV10 without spin–orbit coupling, whose gap is 0.07 eV. They are averaged over the carriers in all of a band edge's valleys at 300 K, with one relaxation time. Below, k is in the reciprocal axes of the conventional cell. The figures in these notes are only a guide, and aren't given as values.", "Electrons, whose edge lies at the zone-boundary point k = (1, 0, 0): 0.94 mₑ along a, 1.28 along b and 2.80 along c, with a harmonic mean of 1.36. Their density-of-states mass, that of one band with both spins which would hold as many carriers as all their valleys do, is 0.75 mₑ. At the edge's own wavevector, the next band of its spin lies 0.26 eV higher. Among the states within 0.1 eV of the edge, that vertical distance falls to about 0.02 eV. The other spin's edge lies about 0.40 eV higher.", "Holes, whose edge lies at the zone-boundary point k = (1, 0, 0): 2.81 mₑ along c, 5.50 along b and 12.1 along a, with a harmonic mean of 4.84. Their density-of-states mass, that of one band with both spins which would hold as many carriers as all their valleys do, is 2.37 mₑ. At the edge's own wavevector, the next band of its spin lies 0.23 eV lower. Among the states within 0.1 eV of the edge, that vertical distance falls to zero. The other spin's edge lies about 0.92 eV lower.", "With a gap under 0.1 eV the masses are unsure, since a slight error in the levels could close it, or change a light mass greatly.", "The remaining notes are on the crystal's structure and ground state.", "The magnetic order is undecided, since a rougher run with opposed spins, which are slight within the atomic spheres, ended near or below parallel spins and wasn't followed up.", "The ground state's band edges weren't searched for again with spin–orbit coupling, so its gap with that may be too wide.", "In r²SCAN+rVV10, a gap as narrow as this crystal's is often half the real one, or less."]}, "run_times": {"this_property": ["r²SCAN+rVV10 single point with band energies, 6 runs (44 atoms, 72 k-points, spin-polarised): from 1.7 min (bands at 4 k-points) to 29 min (bands at 320 k-points) on 16 vCPUs (Intel Xeon), summing to 64 min.", "BoltzTraP2, band interpolation and Boltzmann transport (44 atoms, 7 bands, 190 irreducible k-points): 5 s on 4 vCPUs (AMD EPYC).", "Together these used 17 vCPU-hours."]}}